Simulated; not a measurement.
{"formula": "Rb6CuSi2O8", "space_group": "P-1", "property": "refractive index and optical absorption", "method": {"name": "r²SCAN by independent particles, moved to HSE06's gap, without excitons, local fields, phonons or spin–orbit coupling", "program": "dft", "known_error": "We have no test on magnets, and in our tests on 54 other crystals with direct gaps over 1.2 eV, it missed the refractive index measured below the gap by 3% on average."}, "notes": ["The onsets share the error of HSE06's gap. In our tests on nine magnetic oxides of copper, HSE06's gap was always wider than the measured one, by 1.4 eV on average.", "The remaining notes are on the crystal's structure and ground state.", "r²SCAN can choose the wrong magnetic order, or give one to a crystal that really has none."], "caution": "Some of these results are doubtful; see the notes after them.", "values": {"refractive_index_at_long_wavelengths": 1.59, "electronic_permittivity": 2.53, "refractive_index_at_589_nm": 1.61, "refractive_index_at_589_nm_by_polarisation": {"at 39° from b": 1.58, "at 48° from c": 1.59, "at 47° from c": 1.65}, "birefringence_at_long_wavelengths": 0.061, "birefringence_at_589_nm": 0.072, "abbe_number": 47, "onset_of_direct_absorption_at_1_per_μm_eV": 3.77, "onset_above_band_gap_eV": 0.01, "onset_of_direct_absorption_at_10_per_μm_eV": 5.38, "direct_absorption_at_589_nm_per_μm": 0, "efficiency_of_an_ideal_solar_cell_0.5_μm_thick_by_direct_absorption_percent": 0.1}, "structure": {"cell": {"a": 6.458, "b": 6.906, "c": 7.756, "alpha": 84.72, "beta": 87.31, "gamma": 69.81}, "sites": [["Rb", "2i", 0.2002, 0.1979, 0.5214], ["Rb", "2i", 0.2756, 0.3071, 0.0481], ["Rb", "2i", 0.3443, 0.6691, 0.3349], ["Cu", "1a", 0, 0, 0], ["Si", "2i", 0.2168, 0.7478, 0.7717], ["O", "2i", 0.01, 0.0415, 0.2461], ["O", "2i", 0.171, 0.547, 0.7116], ["O", "2i", 0.2439, 0.7364, 0.9861], ["O", "2i", 0.4277, 0.7826, 0.6691]], "relaxed_in": "r²SCAN", "starting_structure": "a guess, made by putting other elements into another crystal's structure, and relaxing or resizing it with learned potentials"}, "ground_state": {"method": "r²SCAN", "program": "dft", "energy_above_hull_meV_per_atom": 0, "magnetic_order": "antiferromagnetic"}, "notes_on_the_results": {"notes": ["Every transition is moved up by 2.09 eV, which makes the least direct gap 3.77 eV, as in HSE06. That is also its band gap, to within 0.02 eV.", "The transition across r²SCAN's least direct gap is weak: its Kane energy 2|p|²/m is 0.03 eV, as a mean over polarisations. No transition at that point up to 3.0 eV higher has a mean Kane energy of 1 eV.", "Some polarisation reaches 1 per μm at 3.77 eV, and each has done so by 4.92 eV. But they don't all reach it at once until 6.20 eV.", "Up to 11 eV, the mean ε₂, smoothed by 0.1 eV, has peaks of 2.1 at 5.4 eV, 0.64 at 6.7 eV, 1.4 at 8.0 eV and 2.0 at 10.0 eV.", "The shift exceeds the gap that it corrects, so the strength of the absorption near the edge is uncertain. Where that absorption is strong, the index is uncertain too, even at long wavelengths. In a magnet one shift for all transitions is crude, and those within an ion's own shell, which colour many such crystals, are missing.", "The remaining notes are on the crystal's structure and ground state.", "Without a U, the gap in r²SCAN of a compound with moments on an open d shell can be several times too narrow."]}, "run_times": {"this_property": ["HSE06 single point with band energies (34 atoms, 12 k-points, bands at 6 k-points, spin-polarised): 43 s on 32 vCPUs (AMD EPYC).", "r²SCAN single point with independent-particle optics (34 atoms, 72 k-points, 255 bands, k·p interpolation between the k-points, spin-polarised): 1.8 min on 16 vCPUs (AMD EPYC).", "r²SCAN single point with independent-particle optics (34 atoms, 72 k-points, 1 k-point for the optics, 53 empty bands, spin-polarised): 1.9 min on 16 vCPUs (Intel Xeon).", "Together these used 83 vCPU-minutes."]}}